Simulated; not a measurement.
{"film": "amorphous In–Ga–Zn oxide (In:Ga:Zn = 3:2:1)", "defect": "one N in place of an O", "series": "N atoms in place of O in amorphous In–Ga–Zn oxide (In:Ga:Zn = 3:2:1), from site to site", "method": "Plane-wave PAW DFT in our DFT code, at the one k-point (¼, ¼, ¼) and at the film's own fixed lattice. r²SCAN found the structures, with the middle of a smooth cutoff at 330 eV in the searches and then at 540 eV. HSE06, DD-PBE0 and HISS are single points at those structures, at 510 eV. DD-PBE0 has 1/ε∞ = 0.267 of exact exchange, by the film's calculated ε∞, and HISS is a double range-separated hybrid. An even number of electrons was relaxed without spin, and then tested for a lower magnetic state in r²SCAN, but not in the hybrids. \"HSE06, relaxed\" is no single point, but has each structure converged again in HSE06. At each charge DFT relaxed starting structures about the site. Where a first round of those gave a form of the wanted sort, with an even number of electrons, a learned potential proposed more. The lowest form of that sort was taken, which needn't be the lowest in the cell. Where hops were searched, it then settled, step by step, into any lower minimum that it reaches with its charge kept, either over less than 0.2 eV or, if that minimum is no hop away, by a way no higher than its lowest hop. The film wasn't annealed about it. At −1 it's the ion N³⁻ at the chosen O's site, or within 2.5 Å of it. At 0 that N has one hole, and at +1 it's bonded to a neighbouring O, wherever the two then lie. A lone N with two holes, or one that is bonded to several O, wasn't searched. A single hole counts as trapped if two atoms have at least 0.45 of its spin in r²SCAN, by Hirshfeld's moments. r²SCAN tends to spread a hole, and to distort the film too little about it. It may find none where a hybrid would, and the hybrids' single points may bind one too weakly. That, or a missed form, would make the correlation energy U too low. A formation energy has the Fermi level at the same method's conduction edge, counts N from ½N₂ and O from ½O₂ at rest, and has Kumagai and Oba's correction for a charge's images. A level (q/q′) is the Fermi level at which those charges' lowest forms tie. Unless they say otherwise, levels are counted from the same method's conduction edge in the perfect cell, with its atoms at rest, so a positive one is in the band. The valence edge is that cell's highest filled level, and a level under it means that the holes would rather be in the band. Two charges' forms may lie at different places, and what is calculated from both then includes the energy of that move. The edges are from a 2×2×2 mesh through Γ. Electrons that spread over more than a quarter of the atoms are the band's, and give no value. Atoms' charges and spins, lengths and harmonic wavenumbers are r²SCAN's, the last with all but the defect's own atoms held. A free energy adds the ideal gases, those atoms' modes and an O₂'s spin states, less the chosen O's three modes for each O of the film that those atoms include or replace, and no other change in the film's vibrations or edges. To see whether the glass itself had relaxed, each of r²SCAN's forms was undone and relaxed, which can miss a gain. A form one hop away wasn't, and may include one. It's the end of a hop that was recorded, and others may end lower. In, Ga and Zn count as bonded to O, F or N within 2.65, 2.35 and 2.5 Å, and to Cl within 0.35 more. Two anions are bonded within 2.1 Å, or 2.3 with Cl. A metal's count of O leaves out an added O₂. Its bond to O is broken or made if it passes that length by 0.15 Å on both sides. Coordinates are in Å from the middle of the defect's anions, or from the O that has most of a lone hole, as are a form's distances to the chosen site and to other forms. The film's change leaves out any atom that is added or taken out, with its bonds.", "film's_making": "The film is modelled by 8 cubic, periodic and stoichiometric cells of 174 atoms, with no surface and no hydrogen of their own. A learned potential cooled each from a melt, at 10 K/ps from 1,900 to 700 K, at no pressure. r²SCAN relaxed the cells to zero pressure, though a cube keeps a shear stress of about 1 GPa, and aged them: it put a vacancy (neutral, and +2) or a proton at each O, or a hydride beside each metal atom, relaxed, undid that and relaxed again, and kept any form that was over 0.04 eV lower with no O–O or metal–metal bond. A wider search can still find lower ones. A sputtered or ALD film isn't made so, and its structure may differ.", "known_errors": "At 30 sites of ten such defects in three compositions, r²SCAN's search was repeated with up to twice the starts and other random shakes. Of their 55 forms, 51 kept their energy within 0.05 eV. The other four differed by 0.3 to 0.5 eV (20 to 35% of r²SCAN's mean gap), two each way, so a search can miss a lower form. In cells four times as large, relaxed again in r²SCAN at the lower cutoff and with no new search, 55 formation energies moved by 0.13 eV, and 39 levels by 0.12 (root mean squares; both about 9% of that gap). Those of charged added O, of two holes and of two trapped electrons moved by up to 0.5. At the same structures, 16 r²SCAN levels differed in VASP by 0.04 eV, and 47 formation energies by 0.08 (root mean squares; 3 and 6% of that gap). From each method's conduction edge, 27 two-electron levels of added O, and of N, F or Cl in an O's place, lay on average 0.60 eV higher in r²SCAN than in the RPA with G₀W₀'s edge, and 0.42 higher in HSE06 (20 and 14% of G₀W₀'s gap). DD-PBE0's and HISS's differed from the RPA's by 2 and 4% of it (root mean squares).", "lab_check": "No energy or level of this defect in an amorphous film was compared with a measurement, so those and their trends with composition are unchecked. In crystals, the enthalpies of making Zn₃N₂, GaN and InN from their metals' oxides and N₂, with O₂ given off, were compared with measured ones, at 298 K and with r²SCAN's harmonic modes. HSE06's were 8% too low (0.39 eV for each N; a root mean square), which misses our bar of 0.2 eV, DD-PBE0's 8%, r²SCAN's 6% and HISS's 3%. HSE06's changes between metals were off by 22% of the measured changes, within our bar of 50%. In crystalline ZnO, the (0/−1) level's depth under the conduction edge was compared with a measured optical threshold. HSE06's was 45% too shallow (0.95 eV), which misses our bar of 0.3 eV, r²SCAN's 72%, DD-PBE0's 30% and HISS's 27%, though a threshold can overstate a level's depth. There HSE06 puts most of the neutral form's hole on N, as is observed. The level's change between oxides is unchecked. HSE06's gap of amorphous InGaZnO₄ is 21% under measured ones, and DD-PBE0's and HISS's are 8 to 9% over.", "cell": {"atoms": "In36 Ga24 Zn12 O102", "side_Å": 13.07, "film's_density_g/cm³": 6.15}, "site": "cell 1, site 157 (In2GaZn), an O that was chosen at random, apart from its cell's others", "that_O_in_the_perfect_film": {"its_metals_(and_how_many_O_each_has)": "Ga at 1.88 Å (4 O), Zn at 1.98 Å (4 O), In at 2.36 Å (5 O), In at 2.58 Å (5 O)", "Bader_charge_e": -1.29, "electron's_potential_energy_over_the_mean_at_O_eV": -0.31, "atoms_within_3.5_Å_of_it_xyz": "O 0.00 0.00 0.00; Ga -1.65 0.82 0.38; Zn 0.67 0.31 -1.84; In -0.10 -2.24 0.74; In 1.91 1.43 0.99; O 2.28 1.43 -1.04; O -1.98 0.74 2.19; O -1.92 2.31 -0.69; O -1.58 -0.64 -2.61; O 1.79 -2.02 1.56; O -2.10 -2.33 0.36; O 1.13 1.05 2.78; O -0.60 -1.72 2.73; O -3.33 0.08 -0.11; O 1.25 -1.27 -2.88; O -0.01 1.64 -3.09"}, "cell's_gap_eV": {"r²SCAN": 1.32, "HSE06": 2.41, "DD-PBE0": 3.26, "HISS": 3.31, "HSE06, relaxed": 2.5}, "calculated_static_permittivity_in_the_correction": 14.0, "charges": [{"charge": "+1", "starting_structures": "33, of which 1 shared their charge with a band, or had no bond to hold it", "it_is": "N bonded to an O", "bonds": ["O–N at 1.524 Å"], "its_anions": [{"atom": "O", "its_metals_(and_how_many_O_each_has)": "In at 2.08 Å (5 O), In at 2.32 Å (6 O)", "Bader_charge_e": -0.88}, {"atom": "N", "its_metals_(and_how_many_O_each_has)": "Ga at 1.95 Å (3 O), Zn at 2.01 Å (3 O), In at 2.29 Å (5 O)", "Bader_charge_e": -0.86}], "from_the_chosen_site_Å": 0.86, "film's_change": {"furthest_move": "O by 1.63 Å", "move_over_0.5_Å": "1 O and 1 In", "bonds_broken": "1 In–O"}, "atoms_within_3.5_Å_xyz": "O 0.41 0.26 0.59; N -0.41 -0.26 -0.59; Ga -2.10 0.67 -0.33; Zn 0.26 0.16 -2.44; In 1.90 1.64 0.16; In -0.60 -2.49 -0.12; In 0.81 -1.07 2.45; O 1.28 -2.44 0.84; O -1.10 -1.88 1.92; O -2.40 0.66 1.49; O 1.89 1.32 -1.87", "its_own_atoms'_wavenumbers_cm⁻¹": [752, 603, 556, 463, 307, 235], "highest_filled_Kohn–Sham_level,_where_it's_over_the_valence_edge_and_lies_at_the_defect,_from_the_conduction_edge_eV": {"HISS": -3.13}, "formation_energy_eV": {"r²SCAN": 5.2, "HSE06": 5.26, "DD-PBE0": 5.65, "HISS": 5.84}, "of_which_the_images'_correction_in_r²SCAN_eV": 0.08, "to_add_for_a_free_energy_eV": {"against": "1 bar of N₂ and 0.2 bar of O₂", "100 °C": -0.04}}, {"charge": "0", "starting_structures": "8, of which 1 shared their charge with a band, or had no bond to hold it", "its_anions": [{"atom": "N", "its_metals_(and_how_many_O_each_has)": "Ga at 1.92 Å (3 O), Zn at 1.95 Å (3 O), In at 2.24 Å (4 O)", "Bader_charge_e": -1.13, "spin": 0.79}], "atoms_with_at_least_0.1_of_the_hole's_spin": [{"atom": "N", "its_metals_(and_how_many_O_each_has)": "Ga at 1.92 Å (3 O), Zn at 1.95 Å (3 O), In at 2.24 Å (4 O)", "Bader_charge_e": -1.13, "spin": 0.79, "is_the_defect's_own_atom": true}], "from_the_chosen_site_Å": 0.36, "film's_change": {"furthest_move": "In by 0.43 Å"}, "atoms_within_3.5_Å_xyz": "N 0.00 0.00 0.00; Ga -1.52 1.03 0.55; Zn 0.93 0.55 -1.63; In 0.02 -2.05 0.89; O -1.45 -0.43 -2.42; O -2.03 -2.12 0.61; O 2.50 1.68 -0.82; O -1.83 0.96 2.38; O -1.78 2.56 -0.48; O 1.94 -1.84 1.77; O 1.43 -1.04 -2.70; O -3.21 0.35 0.08; O -0.43 -1.49 2.91; In -2.81 -1.37 -1.17; In 2.44 1.91 1.22; O 1.37 1.30 2.81; O 0.18 1.86 -2.88; O -0.42 -2.98 -1.70", "formation_energy_eV": {"r²SCAN": 4.41, "HSE06": 4.42, "DD-PBE0": 4.41, "HISS": 4.41, "HSE06, relaxed": 4.43}}, {"charge": "−1", "starting_structures": "21", "it_is": "a nitride ion", "its_anions": [{"atom": "N", "its_metals_(and_how_many_O_each_has)": "Ga at 1.90 Å (3 O), Zn at 1.95 Å (3 O), In at 2.19 Å (3 O), In at 2.26 Å (4 O)", "Bader_charge_e": -1.55}], "from_the_chosen_site_Å": 0.14, "film's_change": {"furthest_move": "In by 0.28 Å"}, "atoms_within_3.5_Å_xyz": "N 0.00 0.00 0.00; Ga -1.70 0.76 0.34; Zn 0.60 0.22 -1.84; In -0.18 -2.07 0.71; In 1.66 1.22 0.94; O 2.28 1.37 -1.08; O -2.14 0.63 2.15; O -2.03 2.28 -0.70; O 1.71 -2.15 1.63; O 1.10 0.93 2.87; O -1.72 -0.74 -2.68; O -2.17 -2.44 0.36; O -0.69 -1.81 2.74; O -3.40 0.01 -0.15; O 1.14 -1.36 -2.93; O -0.10 1.54 -3.13", "its_own_atoms'_wavenumbers_cm⁻¹": [637, 541, 455], "highest_filled_Kohn–Sham_level,_where_it's_over_the_valence_edge_and_lies_at_the_defect,_from_the_conduction_edge_eV": {"HSE06": -2.09, "DD-PBE0": -2.92, "HISS": -2.9, "HSE06, relaxed": -2.2}, "formation_energy_eV": {"r²SCAN": 3.6, "HSE06": 3.33, "DD-PBE0": 2.97, "HISS": 3.04, "HSE06, relaxed": 3.29}, "of_which_the_images'_correction_in_r²SCAN_eV": 0.11, "to_add_for_a_free_energy_eV": {"against": "1 bar of N₂ and 0.2 bar of O₂", "100 °C": -0.04}}], "between_the_charges'_forms_in_r²SCAN_Å": {"+1 and 0": 1.2, "+1 and −1": 0.8, "0 and −1": 0.5}, "levels_from_the_conduction_edge_eV": {"(+1/−1)": {"r²SCAN": -0.8, "HSE06": -0.96, "DD-PBE0": -1.34, "HISS": -1.4}, "(+1/0)": {"r²SCAN": -0.79, "HSE06": -0.84, "DD-PBE0": -1.24, "HISS": -1.43}, "(0/−1)": {"r²SCAN": -0.81, "HSE06": -1.09, "DD-PBE0": -1.44, "HISS": -1.37, "HSE06, relaxed": -1.14}}, "those_levels_over_the_valence_edge_eV": {"(+1/−1)": {"r²SCAN": 0.52, "HSE06": 1.45, "DD-PBE0": 1.92, "HISS": 1.91}, "(+1/0)": {"r²SCAN": 0.53, "HSE06": 1.57, "DD-PBE0": 2.03, "HISS": 1.88}, "(0/−1)": {"r²SCAN": 0.51, "HSE06": 1.32, "DD-PBE0": 1.82, "HISS": 1.94, "HSE06, relaxed": 1.36}}, "correlation_energy_U,_the_second_electron's_level_less_the_first's_eV": {"r²SCAN": -0.01, "HSE06": -0.25, "DD-PBE0": -0.2, "HISS": 0.06}, "stablest_of_these_charges_at_the_conduction_edge,_before_any_hop": {"r²SCAN": "−1", "HSE06": "−1", "DD-PBE0": "−1", "HISS": "−1"}, "those_methods_agree_on_it": true, "formation_energy_of_this_site's_bare_vacancy,_before_any_settling_elsewhere,_by_charge_eV": {"+2": {"r²SCAN": 3.95, "HSE06": 4.05, "DD-PBE0": 4.8, "HISS": 5.05, "HSE06, relaxed": 4.15}, "0": {"r²SCAN": 4.28, "HSE06": 4.05, "DD-PBE0": 4.09, "HISS": 4.47, "HSE06, relaxed": 4.07}}, "energy_of_filling_it_from_½N₂,_with_electrons_at_the_conduction_edge_eV": {"from charge 0 to −1": {"r²SCAN": -0.68, "HSE06": -0.72, "DD-PBE0": -1.12, "HISS": -1.43, "HSE06, relaxed": -0.78}, "from charge +2 to −1": {"r²SCAN": -0.34, "HSE06": -0.72, "DD-PBE0": -1.83, "HISS": -2.01, "HSE06, relaxed": -0.86}}, "repeats": [{"method": "Exact exchange with RPA correlation in our DFT code, on r²SCAN's orbitals, with a screening cutoff of 200 eV and at the same k-point and structures. The program warns of so coarse a mesh, but in one InGaZnO₄ cell a 2×2×2 one moved a level and two barriers of vacancies or H by under 0.01 eV (about 1% of a barrier). The gap and the edge are G₀W₀'s, on r²SCAN, with a 2×2×2 mesh and a screening cutoff of 100 eV, and the images' correction is r²SCAN's.", "cell's_gap_eV": 2.87, "level_(+1/−1)_from_the_conduction_edge_eV": -1.39}], "notes": ["At charge +1, relaxing in HSE06 led to another structure, with a move of 0.6 Å, so that has no value."], "note_on_the_runs": "A run of rough relaxations has up to four, with the time of all and the steps of the longest.", "run_times": ["rough r²SCAN relaxations of a search, in our DFT code, 26 runs (174 atoms): 96 to 1,454 s each on 4 vCPUs (AMD EPYC, Intel Xeon).", "relaxations with a learned potential, and not DFT, 2 runs (174 atoms): 5 to 7 s each on one shared H100.", "r²SCAN relaxation and single point, in our DFT code, 3 runs (174 atoms): 174 to 363 s each on 8 vCPUs (AMD EPYC).", "single points in HSE06, DD-PBE0, HISS, with the search for lower states, in our DFT code, 3 runs (174 atoms): 80 to 108 s each on one H100.", "HSE06 relaxation and single point, in our DFT code, 3 runs (174 atoms): 29 to 47 s each on one H100.", "r²SCAN force constants by finite differences, in our DFT code, 3 runs (174 atoms): 288 to 678 s each on 8 vCPUs (AMD EPYC, Intel Xeon).", "the molecule N₂ in each method, with its modes, in our DFT code (2 atoms): 489 s on 8 vCPUs (Intel Xeon).", "the molecule O₂ in each method, in our DFT code (2 atoms): 291 s on 8 vCPUs (AMD EPYC).", "single point with r²SCAN, then GW, in our DFT code (174 atoms): 38 s on one H200.", "single point with r²SCAN, then the RPA, in our DFT code, 2 runs (174 atoms): 105 to 106 s each on one H100.", "rough r²SCAN relaxations of a search, in our DFT code (174 atoms): 8 s on one H200.", "r²SCAN relaxation and single point, in our DFT code (174 atoms): 12 s on one H200.", "single points in HSE06, DD-PBE0, HISS, with the search for lower states, in our DFT code (174 atoms): 38 s on one H200.", "HSE06 relaxation and single point, in our DFT code (174 atoms): 20 s on one H200.", "single points in r²SCAN, HSE06, DD-PBE0, HISS, with the search for lower states, in our DFT code (174 atoms): 121 s on one H200.", "single points in HSE06, with the search for lower states, in our DFT code (174 atoms): 51 s on one H200."]}